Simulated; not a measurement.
{"formula": "LaScO2S", "space_group": "P4mm", "property": "band gap", "method": {"name": "HSE06, without phonons or spin–orbit coupling, but for the values that name the coupling", "program": "dft"}, "values": {"band_gap_eV": 4.36, "gap_type": "indirect", "valence_top_at": "Z", "conduction_bottom_at": "R", "least_direct_gap_eV": 4.77, "least_direct_gap_at": "Γ", "band_gap_with_spin_orbit_eV": 4.3}, "structure": {"cell": {"a": 3.963, "c": 5.85}, "sites": [["La", "1a", 0, 0, 0], ["Sc", "1b", 0.5, 0.5, 0.35], ["O", "2c", 0.5, 0, 0.2405], ["S", "1b", 0.5, 0.5, 0.7776]], "relaxed_in": "r²SCAN", "starting_structure": "a calculated one from the Alexandria database"}, "ground_state": {"method": "r²SCAN", "program": "dft", "energy_above_hull_meV_per_atom": 29, "band_gap_eV": 3.52, "magnetic_order": "none"}, "notes_on_the_results": {"notes": ["The gap with spin–orbit coupling is HSE06's, less the 0.06 eV that the coupling takes from the gap in r²SCAN on this structure."], "on_the_method": {"known_error": "In our tests on crystals other than halides to which it gave 4 to 6 eV, HSE06 missed 14 measured band gaps by 0.4 eV on average, nearly always too narrow, and 28 edges of absorption by as much, either way."}}, "run_times": {"this_property": ["HSE06 single point with band energies (5 atoms, 64 k-points, bands at 1 k-point): 8 s on 16 vCPUs (AMD EPYC).", "r²SCAN+SOC single point with band energies (5 atoms, 96 k-points, with a search for the band edges over many further k-points): 9 s on 16 vCPUs (AMD EPYC).", "Together these used 4.5 vCPU-minutes.", "Of these, the runs added for a study of the band edges with spin–orbit coupling (methods run: r²SCAN+SOC) used 2.4 vCPU-minutes.", "A calculation may also rest on runs that weren't added for it."]}}